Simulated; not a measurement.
{"film": "hydrogenated amorphous silicon, with 10% H", "guest": "Sb", "charge": "+1", "method": "Plane-wave PAW DFT in our DFT code, at Γ, in fixed periodic cells with one added atom of the guest. Many starts were proposed by a learned potential, and r²SCAN found every structure here, with a cutoff of 330 eV, coarse grids and a held total spin. Energies are single points at those structures, with a free spin and the program's search for lower electronic states, in r²SCAN, r²SCAN+rVV10 and PBEsol at 570 eV, and in HSE06 and DD-PBE0 at 510 eV. (The cutoffs are smooth, and the program's warnings quote their upper ends, 10% higher.) Another method may prefer another site, spin or path than r²SCAN's. DD-PBE0 is PBE0 with 1/ε∞ of exact exchange, here 0.09. A full shell with a wide gap was tested for a magnetic state only in r²SCAN. There is no spin–orbit coupling, and no thermal or zero-point term. A cell's highest filled and lowest empty Kohn–Sham levels are given where they lie at the guest, shifted for its images, which can put them outside the gap.", "cells": "The film is modelled by 6 periodic cells, with no surface, which were chosen from 20 for a low energy, a wide gap and few dangling bonds. First learned NEP potentials quenched them from the melt at a median rate of about 20 K/ps and a chosen density, with springs against gas molecules, and the learned PET-MAD-S 1.6 annealed those. r²SCAN, in an earlier build of our DFT code, then aged each by keeping whichever of over 100 local disturbances lowered it, and r²SCAN+rVV10 relaxed it to zero stress. This record uses 3 of them.", "check_against_measurements": "This has only loose comparisons, with trap-limited diffusion in amorphous silicon without hydrogen. r²SCAN's barriers of Cu⁺, Ag⁺ and Li⁺ are 9%, 27% and 41% under those, and neutral Au's is 29% over. In the method's main check, which it missed, singly charged ions' barriers in SiO₂ and As₂Se₃ were about a quarter too low.", "known_errors": "Cells' barriers scatter by a median 21% of their mean. A missed chain leaves a barrier too high, and a missed site too low. Searched twice as hard from another seed, 11 barriers under 2.8 eV moved by a mean of 7% (37% at worst). Higher ones are usually too high: 11 moved by a mean of 12% (39% at worst), mostly downwards. The RPA, at r²SCAN's structures, differed from 113 full shells' barriers by a mean of 4%, and VASP's r²SCAN from 14 barriers by 1%. In cells four times as large, 9 barriers at charge +1 moved by a mean of 1.4%, and 3 other saddles weren't found again. Real films have rarer and deeper traps, and other defects, than a few small cells do.", "film_alone": {"atoms_in_a_cell": {"H": 12, "Si": 108}, "density_g_per_cm3": 2.16, "r²SCAN_permittivity_at_Γ_as_a_median_of_three_cells": {"static": 11.52, "optical": 11.04}, "gap_at_Γ_eV": {"r²SCAN": 1.27, "r²SCAN+rVV10": 1.26, "PBEsol": 1.04, "HSE06": 1.65, "DD-PBE0": 1.51}}, "definitions": "A cell's barrier is the highest top on the lowest chain of hops found that takes the guest from its lowest site to a site at least 10 Å away, and counts from the lowest site. The search, in r²SCAN, pulled the guest from the low sites in many directions, ran elastic bands between some of them, converged the saddles that mattered, and relaxed to both sides of each. The other methods were run only at the first site and r²SCAN's one or two highest tops, so they can miss their own highest. It's that atom's own barrier, with no field and no other defect. The charge is the whole cell's, and the barrier has no correction for its images. The film's strain energy is that of its atoms as they stand, with the guest taken away, over the untouched film. Its lasting change compares the last site with the first, each emptied and relaxed. Two of the film's atoms count as bonded up to 0.33 Å over their covalent radii's sum, unless both are Si, Ge, B or P and they share two or more N, O or C neighbours. A bond is listed as broken or made only if their distance also changes by over 0.5 Å, and a metal's contacts with metals, Si or Ge aren't listed.", "this_charge's_mean_energy_over_the_stablest_at_mid-gap_eV": {"r²SCAN": 0.08, "HSE06": 0.03}, "methods_spread_percent_of_r²SCAN's": 21, "methods_agree_on_the_cells'_order": true, "by_cell": {"cell 1": {"search": "7 paths that a learned potential proposed, 172 pulls (58 of them drawing together atoms of the film that had lost a bond) and 12 bands met 133 sites and 2 converged saddles, in 17,497 force calls, of which the last 8,248 gained little or nothing.", "r²SCAN": {"lowest_site": {"film's_bonds_changed": {"broken": {"Si–Si": 4}, "made": {"Si–Si": 2}}, "neighbours_Å": "Si 2.58, Si 2.63, Si 2.68", "cell's_moment_μB": 0, "film's_strain_energy_eV": 1.84, "atoms_within_3.6_Å_of_the_guest_xyz": "Si -0.40 0.80 2.43; Si 2.02 -1.40 0.93; Si 1.20 2.31 -0.63; H -1.08 -1.15 -2.86; H 1.70 0.25 -2.81; H -3.26 -1.13 0.82; H -1.46 -3.05 1.17"}, "highest_top": {"distance_from_the_lowest_site_Å": 5.1, "film's_bonds_changed_since_then": {"broken": {"Si–Si": 2}, "made": {"Si–Si": 4}}, "neighbours_Å": "H 2.20, Si 2.76, Si 2.76, Si 2.89, Si 2.89", "cell's_moment_μB": 0, "film's_strain_energy_eV": 1.06, "atoms_within_3.6_Å_of_the_guest_xyz": "H 1.99 0.87 0.35; Si -1.29 2.43 0.13; Si 0.05 2.10 -1.79; Si -2.78 0.25 -0.73; Si 1.43 0.12 -2.51; Si 2.89 -0.07 -0.52; H -0.41 2.66 1.32; H -1.92 -1.44 1.81; H -1.31 -2.64 -0.74; Si -1.86 -1.76 -1.82; H 0.90 -0.65 2.98; H -0.07 -2.95 1.58"}, "hops": [{"top_eV": 3.28, "top_is": "the highest point of a pull or a band, as no saddle converged", "neighbours_at_the_top_Å": "H 1.82, H 2.00, Si 2.82", "next_site_eV": 2.3, "neighbours_there_Å": "H 1.73, H 2.03, H 2.23, Si 2.63", "guest_moves_Å": 2.8, "film's_largest_move_Å": 2.3, "lesser_sites_passed": 1}, {"top_eV": 3.34, "top_is": "the highest point of a pull or a band, as no saddle converged", "neighbours_at_the_top_Å": "H 1.84, Si 2.60", "next_site_eV": 2.11, "neighbours_there_Å": "Si 2.49, Si 2.56, Si 2.79", "guest_moves_Å": 3.2, "film's_largest_move_Å": 2.1, "lesser_sites_passed": 2}, {"top_eV": 3.69, "neighbours_at_the_top_Å": "H 2.20, Si 2.76, Si 2.76, Si 2.89, Si 2.89", "next_site_eV": 2.94, "neighbours_there_Å": "Si 2.55, Si 2.56, Si 3.08", "guest_moves_Å": 1.4, "film's_largest_move_Å": 1.9}, {"top_eV": 3.56, "neighbours_at_the_top_Å": "H 1.79, Si 2.77, Si 2.78", "next_site_eV": 2.37, "neighbours_there_Å": "Si 2.55, Si 2.56, Si 2.58", "guest_moves_Å": 3.3, "film's_largest_move_Å": 1.6, "lesser_sites_passed": 3}, {"top_eV": 3.2, "top_is": "the highest point of a pull or a band, as no saddle converged", "neighbours_at_the_top_Å": "Si 2.45, Si 2.48, Si 2.92", "next_site_eV": 2.1, "neighbours_there_Å": "Si 2.49, Si 2.58, Si 2.58", "guest_moves_Å": 2.6, "film's_largest_move_Å": 1.7, "lesser_sites_passed": 1}, {"top_eV": 3.66, "top_is": "the highest point of a pull or a band, as no saddle converged", "neighbours_at_the_top_Å": "Si 2.44, Si 2.56, Si 2.92, Si 3.08", "next_site_eV": 2.48, "neighbours_there_Å": "Si 2.46, Si 2.52, Si 2.54, Si 2.56, Si 3.07", "guest_moves_Å": 5.3, "film's_largest_move_Å": 1.7, "lesser_sites_passed": 3}], "film's_bonds_changed_at_the_end": {"broken": {"Si–Si": 4}, "made": {"Si–Si": 4}}, "lasting_change_in_the_film_eV": -0.83}}, "cell 2": {"search": "6 paths that a learned potential proposed, 116 pulls and 11 bands met 80 sites and 1 converged saddles, in 9,760 force calls, of which the last 4,410 gained little or nothing.", "r²SCAN": {"lowest_site": {"film's_bonds_changed": {"broken": {"Si–Si": 1}}, "neighbours_Å": "Si 2.55, Si 2.64, Si 3.01, Si 3.03", "cell's_moment_μB": 0, "film's_strain_energy_eV": 1.32, "atoms_within_3.6_Å_of_the_guest_xyz": "Si 0.33 2.43 0.68; Si 2.62 -0.23 0.23; Si -2.30 -0.66 1.83; Si 0.07 0.75 -2.93; Si 0.99 2.51 -1.54; Si -0.24 -1.17 3.08; Si 2.23 -2.49 -0.03; Si 0.58 -3.09 -1.59"}, "highest_top": {"distance_from_the_lowest_site_Å": 8.1, "film's_bonds_changed_since_then": {"made": {"Si–Si": 1}}, "neighbours_Å": "H 2.12, H 2.16, H 2.29, Si 2.82, Si 2.91, Si 2.92", "cell's_moment_μB": 0, "film's_strain_energy_eV": 0.91, "atoms_within_3.6_Å_of_the_guest_xyz": "H 0.56 -1.62 -1.24; H 0.44 2.09 0.31; H 0.73 0.66 -2.07; Si -2.08 0.83 1.72; Si -0.27 2.33 1.65; Si -0.74 -2.45 -1.30; Si 1.15 -1.82 1.95; Si -1.09 -2.51 1.00; Si 3.01 1.05 0.09; Si 2.54 0.11 2.27; Si 0.72 0.14 -3.50"}, "hops": [{"top_eV": 1.28, "top_is": "the highest point of a pull or a band, as no saddle converged", "neighbours_at_the_top_Å": "Si 2.77, Si 2.85, Si 2.95, Si 3.00, Si 3.04", "next_site_eV": 0.38, "neighbours_there_Å": "Si 2.56, Si 2.66, Si 2.66", "guest_moves_Å": 2.3, "film's_largest_move_Å": 1.6}, {"top_eV": 1.69, "top_is": "the highest point of a pull or a band, as no saddle converged", "neighbours_at_the_top_Å": "Si 2.59, Si 2.61, Si 2.88, Si 3.02", "next_site_eV": 1.09, "neighbours_there_Å": "Si 2.52, Si 2.55, Si 2.91, Si 3.07", "guest_moves_Å": 1.5, "film's_largest_move_Å": 1.2}, {"top_eV": 2.11, "top_is": "the highest point of a pull or a band, as no saddle converged", "neighbours_at_the_top_Å": "Si 2.60, Si 2.77, Si 2.82, Si 2.87, Si 2.94, Si 2.97", "next_site_eV": 1.39, "neighbours_there_Å": "Si 2.46, Si 2.51, Si 2.58, Si 2.98", "guest_moves_Å": 3.4, "film's_largest_move_Å": 1.1, "lesser_sites_passed": 2}, {"top_eV": 2.24, "neighbours_at_the_top_Å": "H 2.12, H 2.16, H 2.29, Si 2.82, Si 2.91, Si 2.92", "next_site_eV": 0.88, "neighbours_there_Å": "H 1.73, Si 2.53, Si 2.60", "guest_moves_Å": 3.2, "film's_largest_move_Å": 2.4, "lesser_sites_passed": 1}, {"top_eV": 2.01, "top_is": "the highest point of a pull or a band, as no saddle converged", "neighbours_at_the_top_Å": "H 1.73, Si 2.61, Si 3.05", "next_site_eV": 1.03, "neighbours_there_Å": "H 1.71, Si 2.55, Si 2.60", "guest_moves_Å": 0.5, "film's_largest_move_Å": 2.9}, {"top_eV": 1.62, "top_is": "the highest point of a pull or a band, as no saddle converged", "neighbours_at_the_top_Å": "Si 2.68, Si 2.71, Si 2.71, Si 2.77", "next_site_eV": 1.25, "neighbours_there_Å": "Si 2.61, Si 2.68, Si 2.70, Si 2.78, Si 3.03", "guest_moves_Å": 2.3, "film's_largest_move_Å": 1.5, "lesser_sites_passed": 1}], "film's_bonds_changed_at_the_end": {"broken": {"Si–Si": 1}, "made": {"Si–Si": 1}}, "lasting_change_in_the_film_eV": 0.0}}, "cell 3": {"search": "6 paths that a learned potential proposed, 386 pulls (152 of them drawing together atoms of the film that had lost a bond) and 27 bands met 236 sites and 5 converged saddles, in 32,596 force calls, of which the last 7,797 gained little or nothing.", "r²SCAN": {"lowest_site": {"film's_bonds_changed": {"broken": {"Si–H": 1, "Si–Si": 8}, "made": {"Si–H": 1, "Si–Si": 7}}, "neighbours_Å": "Si 2.48, Si 2.63, Si 2.81", "cell's_moment_μB": 0, "film's_strain_energy_eV": 0.1, "atoms_within_3.6_Å_of_the_guest_xyz": "Si 1.47 1.86 -0.73; Si -1.93 1.53 0.91; Si 2.49 0.34 1.25; H -2.69 -1.65 -0.85; H 1.02 -0.42 -3.17; H 1.66 -3.02 -0.48; H -0.36 -3.16 -1.47; Si -2.53 -0.17 2.54"}, "highest_top": {"distance_from_the_lowest_site_Å": 9.7, "film's_bonds_changed_since_then": {"broken": {"Si–H": 1, "Si–Si": 5}, "made": {"Si–H": 1, "Si–Si": 5}}, "neighbours_Å": "Si 2.50, Si 2.75, Si 2.76, Si 2.81, Si 2.85, Si 2.91", "cell's_moment_μB": 0, "film's_strain_energy_eV": 2.2, "atoms_within_3.6_Å_of_the_guest_xyz": "Si -0.48 2.45 0.18; Si 2.69 -0.53 0.23; Si 1.21 -2.19 1.16; Si 1.88 -0.19 -2.08; Si -0.82 -1.35 2.37; Si -1.73 1.61 -1.71; Si 2.37 1.19 1.72; Si 0.70 -3.11 -0.94; Si -0.20 0.71 -3.32"}, "hops": [{"top_eV": 1.95, "top_is": "the highest point of a pull or a band, as no saddle converged", "neighbours_at_the_top_Å": "Si 2.56, Si 2.68", "next_site_eV": 0.41, "neighbours_there_Å": "H 1.72, Si 2.56, Si 2.65", "guest_moves_Å": 0.8, "film's_largest_move_Å": 2.5, "lesser_sites_passed": 1}, {"top_eV": 1.81, "top_is": "the highest point of a pull or a band, as no saddle converged", "neighbours_at_the_top_Å": "H 1.89, Si 2.55", "next_site_eV": 0.54, "neighbours_there_Å": "Si 2.58, Si 2.63", "guest_moves_Å": 1.8, "film's_largest_move_Å": 2.3}, {"top_eV": 3.24, "neighbours_at_the_top_Å": "Si 2.66, Si 3.03, Si 3.09", "next_site_eV": 1.18, "neighbours_there_Å": "Si 2.47, Si 2.61, Si 2.67", "guest_moves_Å": 4.6, "film's_largest_move_Å": 1.4, "lesser_sites_passed": 6}, {"top_eV": 3.56, "top_is": "the highest point of a pull or a band, as no saddle converged", "neighbours_at_the_top_Å": "Si 2.48, Si 2.54, Si 2.57, Si 2.98", "next_site_eV": 2.79, "neighbours_there_Å": "Si 2.55, Si 2.57, Si 2.58, Si 2.58", "guest_moves_Å": 3.5, "film's_largest_move_Å": 1.7, "lesser_sites_passed": 3}, {"top_eV": 3.68, "top_is": "the highest point of a pull or a band, as no saddle converged", "neighbours_at_the_top_Å": "Si 2.65, Si 2.70, Si 2.71, Si 2.77, Si 2.85, Si 2.92, Si 2.95", "next_site_eV": 2.86, "neighbours_there_Å": "Si 2.53, Si 2.60, Si 2.67, Si 2.82, Si 3.01", "guest_moves_Å": 3.3, "film's_largest_move_Å": 1.8, "lesser_sites_passed": 3}, {"top_eV": 3.82, "top_is": "the highest point of a pull or a band, as no saddle converged", "neighbours_at_the_top_Å": "Si 2.50, Si 2.75, Si 2.76, Si 2.81, Si 2.85, Si 2.91", "next_site_eV": 2.78, "neighbours_there_Å": "Si 2.58, Si 2.59, Si 2.65, Si 2.76, Si 2.96", "guest_moves_Å": 4.2, "film's_largest_move_Å": 1.2, "lesser_sites_passed": 1}], "film's_bonds_changed_at_the_end": {"broken": {"Si–H": 1, "Si–Si": 7}, "made": {"Si–H": 1, "Si–Si": 5}}, "lasting_change_in_the_film_eV": 1.77}}}, "doubts": ["Some of these results are doubtful; see the notes after them."], "notes_on_the_results": {"doubts": ["At the lowest site in cell 2, in PBEsol, a hole lies in the film, or in a new bond between its anions.", "At the lowest site in cell 2, the program questions the state or energy in DD-PBE0 (gap_may_close).", "The highest top in cell 3 is the highest point of a pull or a band, as no saddle converged, so it's rough.", "In cell 3 the guest leaves the film damaged, so a lower way probably exists, which may be a collective one."]}, "run_times": ["further relaxations at one charge, in r²SCAN at the searches' cutoff, in our DFT code, 3 runs (121 atoms): 5,043 to 5,693 s each on 8 vCPUs (Intel Xeon).", "a stretch of the search for hops, in r²SCAN at the searches' cutoff, in our DFT code, 5 runs (121 atoms): 3 to 7,934 s each on 16 vCPUs (AMD EPYC 9755, Intel Xeon, Intel Xeon 6975P-C).", "searches for saddles and their ends with a learned potential, and not DFT, 6 runs (121 atoms): 238 to 496 s each on one shared H100.", "saddles from proposed paths, in r²SCAN at the searches' cutoff, in our DFT code, 3 runs (121 atoms): 7,874 to 22,925 s each on 8 vCPUs (AMD EPYC, AMD EPYC 9755).", "a stretch of the search for hops, in r²SCAN at the searches' cutoff, in our DFT code, 2 runs (121 atoms): 1,015 to 2,498 s each on one H100.", "single points in r²SCAN, with the search for lower states, in our DFT code, 11 runs (120 to 121 atoms): 59 to 798 s each on 8 vCPUs (AMD EPYC 9755, Intel Xeon 6975P-C).", "single points in r²SCAN, then r²SCAN+rVV10, then PBEsol, with the search for lower states, in our DFT code, 9 runs (121 atoms): 149 to 349 s each on 8 vCPUs (AMD EPYC 9755, Intel Xeon 6975P-C).", "single points in HSE06, then DD-PBE0, with the search for lower states, in our DFT code, 9 runs (121 atoms): 26 to 37 s each on one H100.", "relaxations of the film with the guest taken out, in r²SCAN at the searches' cutoff, in our DFT code, 3 runs (120 atoms): 1,191 to 1,601 s each on 4 vCPUs (AMD EPYC, AMD EPYC 9755).", "bands that could complete a lower chain, in r²SCAN at the searches' cutoff, in our DFT code (121 atoms): 31 s on one H100."]}